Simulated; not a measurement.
{"formula": "La2Zn4AlGe3", "space_group": "P-4m2", "property": "Bader charges", "method": {"name": "r²SCAN, with Bader's analysis of the density", "program": "our DFT code", "known_error": "In our tests on over 100 crystals, our DFT code's and VASP's mean charges of an element differed by 0.01 e in the median, and by about 0.3 e at most, in perchlorates, where our DFT code's match a calculation with all the electrons."}, "notes": ["Sites are numbered by element in the order of the structure's list, and are given only where an element's atoms differ by 0.05 e or more.", "A Bader charge is not an oxidation state: in a salt it's usually smaller, and in an alloy it also counts how the atoms share the space.", "Our own script averages the atoms' charges, and gives any maximum of the density on a bond between two like atoms of a non-metal or metalloid to those atoms.", "Electrons between the atoms, as in an electride, count as an atom's unless the density has a maximum there."], "structure": {"cell": {"a": 4.346, "c": 10.43}, "sites": [["La", "2g", 0, 0.5, 0.2507], ["Zn", "1a", 0, 0, 0], ["Zn", "1b", 0.5, 0.5, 0], ["Zn", "2g", 0, 0.5, 0.6308], ["Al", "1c", 0.5, 0.5, 0.5], ["Ge", "1d", 0, 0, 0.5], ["Ge", "2g", 0, 0.5, 0.8666]], "relaxed_in": "r²SCAN", "starting_structure": "a calculated one from the Alexandria database"}, "values": {"mean_charges_e": {"La": 1.48, "Zn": -0.23, "Al": 0.58, "Ge": -0.88}, "charges_of_unlike_sites_e": {"Zn1": 0.1, "Zn2": 0.1, "Zn3": -0.55, "Ge1": -0.74, "Ge2": -0.94}, "mean_basin_volumes_Å3": {"La": 22.9, "Zn": 16.9, "Al": 15.0, "Ge": 22.8}}, "ground_state": {"method": "r²SCAN", "program": "our DFT code", "energy_above_hull_meV_per_atom": 36, "magnetic_order": "none"}, "run_times": {"this_property": ["Our DFT code, r²SCAN single point with Bader charges (10 atoms, 432 k-points): 41 s on 4 vCPUs (AMD EPYC)."]}}